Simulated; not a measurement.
{"formula": "Sc2MgHg", "space_group": "Fm-3m", "property": "magnetic ground state among collinear orders", "method": {"name": "r²SCAN", "program": "dft", "known_error": "On metals with no moment on V to Ni or in an f shell in our tests, it told rightly whether a magnet has a net moment or is an antiferromagnet in 4 of 7, gave moments to 7 of 18 that have no magnetic order, and made weak magnets' moments several times too large. Its competing phases and elements may have used any of our builds. Put on one zero, their energies agreed within 0.13 meV per atom in nine of ten, but about one magnetic run in fifty ended in another state."}, "notes": ["The moments are spins alone, and a site's is that within a sphere whose radius is about 0.4 of its atom's shortest bond.", "The values with spin–orbit coupling rest on a further run, with no atom moved and the spins started along c. All the others leave it out."], "caution": "Some of these results are doubtful; see the notes after them.", "structure": {"cell": {"a": 7.042}, "sites": [["Sc", "8c", 0.25, 0.25, 0.25], ["Mg", "4a", 0, 0, 0], ["Hg", "4b", 0.5, 0.5, 0.5]], "relaxed_in": "r²SCAN", "starting_structure": "a calculated one from the Materials Project"}, "values": {"magnetic_order": "antiferromagnetic", "kind_of_order_is_decided_in_this_method": false, "net_moment_μB_per_formula_unit": 0.0, "site_moments_μB": {"Sc": [0.19, -0.19]}, "with_spin_orbit": {"sizes_of_spin_moments_μB": {"Sc": 0.2}}, "without_it_on_the_same_k_points": {"sizes_of_spin_moments_μB": {"Sc": 0.21}}, "list_of_orders": [{"order": "the ground state's order (spins opposed in 1/3 of the Sc–Sc pairs at 3.52 Å)", "energy_meV_per_magnetic_atom": -1.3}, {"order": "parallel spins (0.1 μB on Sc)", "energy_meV_per_magnetic_atom": 0}, {"order": "no moments", "energy_meV_per_magnetic_atom": 0.0}]}, "ground_state": {"method": "r²SCAN", "program": "dft", "energy_above_hull_meV_per_atom": 58}, "notes_on_the_results": {"notes": ["By their coarse meshes of k-points, the list's energies can be several meV off.", "The magnetic order is undecided, since the lowest states are too close to rank with confidence. The values are for one of them. Spins are opposed in 1/3 of the Sc–Sc pairs at 3.52 Å and in 2/3 at 4.98 Å. The spins form alternating (100) layers, 3.5 Å apart. DFT often gives a metal weak moments that the real one lacks, so this one's may not be real.", "This is the lowest state found from seven collinear starts. The list's distances and energies, per Sc, are from rougher runs with fewer k-points, on the structure relaxed from parallel spins. With the two compared states relaxed and with the full k-points, this state lies 1.8 meV per Sc below parallel spins.", "In its magnetic order, a distortion strains the crystal by up to 0.8%, which is averaged out in the structure that is given."]}}